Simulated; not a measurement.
{"formula": "TiF", "space_group": "R-3m", "property": "electron–phonon coupling and superconductivity", "method": {"name": "An attempt at harmonic phonons and their coupling to the electrons by linear response in r²SCAN, without spin–orbit coupling, and then at the isotropic Eliashberg equations, with an assumed μ* of 0.13, the conventional value (arXiv:cond-mat/9604124), which we take at the phonons' root mean square energy", "program": "dft"}, "notes": ["The DFT code relaxed the crystal again in r²SCAN, where its volume is 3.6% larger and its cell's proportions change by 3%. Linear response gave its harmonic phonons and their coupling to the electrons, on a mesh that stands for a supercell 11 Å wide. The electrons' smearing of 0.4 eV, with which the phonons were calculated, can hide a weak charge-density wave. For the sums over the Fermi surface, the phonons and their coupling were interpolated onto a much denser mesh.", "The second relaxation and the linear response have no dispersion forces."], "caution": "Some of these results are doubtful; see the notes after them.", "structure": {"cell": {"a": 2.949, "c": 20.62}, "sites": [["Ti", "6c", 0, 0, 0.2184], ["F", "6c", 0, 0, 0.3891]], "relaxed_in": "r²SCAN+rVV10", "starting_structure": "a calculated one from the Alexandria database"}, "values": {"electron_phonon_coupling_lambda": null, "superconducting_temperature_K": null}, "ground_state": {"method": "r²SCAN+rVV10", "program": "dft", "energy_above_hull_meV_per_atom": 0, "magnetic_order": "none"}, "notes_on_the_results": {"notes": ["No value is given. It is a semimetal or a poor metal, with a plasma energy of 1.0 eV in r²SCAN, whose few carriers depend too much on the functional and the mesh.", "The run's numbers follow all the same. They may be far off.", "Coupling: λ = 0.33, with 0.38 states per eV per atom at r²SCAN's Fermi level. The phonons that couple have a logarithmic mean of 17.2 meV and a root mean square of 26.8 meV, so λ⟨ω²⟩ = 236 meV². That product goes inversely as the mass of the atoms that move, so it weighs light atoms most, and compares the strength of scattering only between crystals of like masses. The highest phonon is 66.0 meV.", "Phonons under 19.1 meV give half of λ. By wavevector, the 2% of the zone that couples most strongly gives half. The three lowest of the 12 branches give 34%. By the atoms that move, Ti gives 0.20 and F gives 0.13.", "Transition: the isotropic Eliashberg equations give none down to 0.1 K with an assumed repulsion of μ* = 0.13, and 0.16 K with 0.10.", "The coupling makes the electrons 1 + λ = 1.33 times as heavy, and with that their heat capacity over the temperature is γ = 2.39 mJ/(mol K²) per formula unit. The bands alone give a plasma energy of E = 1.0 eV and a Fermi speed of v = 0.12 × 10⁶ m/s, in the mean over directions. With no isotropic transition, no gap, penetration depth or coherence length is given.", "With an eighth of the points on the mesh for the Fermi surface, λ comes out 4% higher. The density of states on the mesh for the Fermi surface is 21% above the converged one, so λ is probably about as much too high. The figure that is given for the states at the Fermi level is the converged one, and not the mesh's. The phonons' own mesh wasn't refined. The phonons were calculated directly at none of the wavevectors that would double the primitive cell, so an instability there could be missed."], "on_the_method": {"known_error": "In our tests on 39 superconductors it gave 0.3 to 5.5 times the measured transition temperature, and typically 1.3 times, on 20 its λ was typically 1.5 times the value inferred from experiment, and a few metals that hardly superconduct, or don't, got transitions of up to 12 K. Those runs had passed the checks that this one failed."}}, "run_times": {"this_property": ["r²SCAN single point (4 atoms, 256 k-points): 3 s on 4 vCPUs (AMD EPYC).", "r²SCAN relaxation (4 atoms, 784 k-points, 6 steps): 5 s on 4 vCPUs (AMD EPYC).", "r²SCAN relaxation (4 atoms, 5,324 k-points, 4 steps): 11 s on 16 vCPUs (Intel Xeon).", "r²SCAN DFPT electron–phonon coupling with its ground state, Boltzmann resistivity and Eliashberg equations (4 atoms, 675 k-points, 25-point q-mesh, 12,800-point fine k- and q-mesh): 28 min on 16 vCPUs (Intel Xeon).", "Together these used 7.6 vCPU-hours."]}}